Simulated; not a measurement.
{"formula": "Mn5Al2B2", "space_group": "Cmce", "property": "orbital make-up of the electronic states", "method": {"name": "r²SCAN, with Löwdin's projections of the states", "program": "our DFT code", "known_error": "In our tests on 61 crystals, our DFT code and VASP agreed within 0.05 eV on a centre and 1 point on a share nine times in ten, but another choice of orbitals often changes a share by 10 to 60% of itself, and typically moves a centre by 0.1 eV, or by 0.3 for an early metal's d and 0.7 for a metal's p."}, "notes": ["Our DFT code projects the states on free atoms' orbitals, made orthogonal by Löwdin's method, and our own script averages over energy, so counts and shares are approximate.", "A shell's centre is the mean energy of the middle 80% of its filled states, over all its element's atoms, and its marks are the means around their 10% and 90% points. Its count includes its share of the bonds, so a formally empty shell has one too.", "Energies are from the Fermi level, and states are counted down to −12 eV, or −17 for Al 3p and B 2p. A shell may have gaps between its marks, so its centre is a mean and needn't be a level. Weight in a distant band can pull a mark far out, and the centre too.", "Densities of states are of both spins, and are converged to about 5%, except beside narrow peaks and in dips. Those at the Fermi level are averaged over about 0.1 eV, so beside a steep edge they take in its tail.", "The rest of the states lies in shells that aren't named, such as most elements' outer s, or in no orbital, as between the atoms. Most metals' empty p shells aren't projected on, so their neighbours' counts and shares take in part of that weight.", "The remaining notes are on the crystal's structure and ground state.", "r²SCAN can give a metal moments that are too large, or that the real one lacks, and can choose the wrong order."], "structure": {"cell": {"a": 13.573, "b": 5.518, "c": 5.483}, "sites": [["Mn", "4a", 0, 0, 0], ["Mn", "16g", 0.1067, 0.1779, 0.3181], ["Al", "8d", 0.2335, 0, 0], ["B", "8f", 0, 0.1139, 0.6157]], "relaxed_in": "r²SCAN", "starting_structure": "a calculated one from the Alexandria database"}, "values": {"filled_shells": {"Mn 3d": {"electrons_per_atom": 5.8, "centre_eV": -2.66, "lower_mark_eV": -5.0, "upper_mark_eV": -0.8}, "Al 3p": {"electrons_per_atom": 2.4, "centre_eV": -3.71, "lower_mark_eV": -7.5, "upper_mark_eV": -1.1}, "B 2p": {"electrons_per_atom": 2.8, "centre_eV": -4.6, "lower_mark_eV": -8.1, "upper_mark_eV": -1.6}}, "states_at_the_fermi_level_per_eV_per_atom": 0.38, "mean_states_per_eV_per_atom_in_ranges_from_the_fermi_level": {"−1.5 to 0 eV": 0.62, "−0.3 to 0 eV": 0.39, "0 to 0.3 eV": 0.47, "0 to 1.5 eV": 0.65}, "shares_at_the_fermi_level_percent": {"Mn 3d": 77, "Al 3p": 9, "B 2p": 6, "the rest": 8}, "states_at_the_fermi_level_per_eV_per_atom_of_its_element": {"Mn 3d": 0.52, "Al 3p": 0.15, "B 2p": 0.099}}, "ground_state": {"method": "r²SCAN", "program": "our DFT code", "energy_above_hull_meV_per_atom": 108, "magnetic_order": "antiferromagnetic"}, "notes_on_the_results": {"notes": ["Within 1.5 eV of the Fermi level the density of states, per eV and atom and averaged over about 0.1 eV, is highest (0.99) at the lower end of that range. Within 1.5 eV of the Fermi level it is lowest (0.38) at −0.05 eV."]}, "run_times": {"this_property": ["Our DFT code, r²SCAN single point with density of states (36 atoms, 147 k-points, 720-point k-mesh for the density of states, spin-polarised): 5.5 min on 16 vCPUs (AMD EPYC)."]}}